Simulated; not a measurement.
{"formula": "Sc9Ga3O2", "space_group": "P-3m1", "property": "surface energy and work function", "of": {"face": "(1 0 -1 1)", "terminations": ["Sc6O2, with Sc3Ga3 at 2.18 Å beneath it as cut", "Sc3Ga3, with Sc6O2 at 2.18 Å beneath it as cut"]}, "method": {"name": "r²SCAN on a slab", "program": "dft", "known_error": "In our r²SCAN tests on four faces of Fe and Ni, work functions were 0.25 to 1.0 eV too low, and Fe's mean surface energy matched measurement; other magnets' are untested."}, "notes": ["The slab was started in the crystal's magnetic order, and no other was tried at the face.", "The surface stress is rough: in our test on one face of a metal, it went from 0.8 to 1.9 N/m with the mesh and the thickness.", "The slab's two sides differ, so its energy and stress are their means, and any pair of numbers is in the order of the terminations.", "The slab is bare and stoichiometric. A learned potential (PET-OMat) chose its cut and starting positions, from which r²SCAN relaxed it, with its middle held. A reconstruction may have been missed, and no other thickness was tried.", "The remaining notes are on the crystal's structure and ground state.", "r²SCAN can give a metal moments that are too large, or that the real one lacks, and can choose the wrong order."], "values": {"mean_surface_energy_J_per_m2": 1.27, "work_function_eV": [3.4, 3.07], "mean_tensile_surface_stress_averaged_over_directions_N_per_m": 2.1, "outer_atoms_move_out_from_slab_middle_A": [{"O": 0.07, "Sc": -0.02}, {"Sc": {"least": 0.04, "greatest": 0.23}, "Ga": -0.22}]}, "structure": {"cell": {"a": 6.168, "c": 7.554}, "sites": [["Sc", "3e", 0.5, 0, 0], ["Sc", "6i", 0.1656, 0.8344, 0.3342], ["Ga", "1a", 0, 0, 0], ["Ga", "2d", "1/3", "2/3", 0.6666], ["O", "2d", "1/3", "2/3", 0.163]], "relaxed_in": "r²SCAN", "starting_structure": "a calculated one from the Alexandria database", "slab": {"atoms": 42, "thickness_A": 13.1, "surface_cell": {"a": 6.17, "b": 9.75, "gamma": 71.6}}}, "ground_state": {"method": "r²SCAN", "program": "dft", "energy_above_hull_meV_per_atom": 23, "magnetic_order": "ferromagnetic"}, "notes_on_the_results": {"notes": ["The cut breaks 21.0 Sc–Ga (3.08 to 3.09 Å), 21.0 Sc–Sc (3.06 to 3.10 Å) and 3.5 Sc–O (2.16 to 2.21 Å) bonds per nm², for the two new faces together."]}, "run_times": {"this_property": ["The learned potential PET-OMat, first guess at the structure, which DFT may not use (14 atoms): 7 s on 4 vCPUs (AMD EPYC).", "The learned potential PET-OMat, screening and relaxations of candidate slabs, 3 runs (at most 96 atoms): from 32 s (1 face) to 2.2 min (13 faces) on 16 vCPUs, summing to 3.8 min.", "r²SCAN relaxation in a fixed cell, 2 runs (36 k-points, spin-polarised, cell with vacuum): 34 s (28 atoms, 4 steps) and 3.6 min (42 atoms, 5 steps) on 16 vCPUs (AMD EPYC).", "r²SCAN single point, 2 runs (81 k-points, spin-polarised, cell with vacuum): 37 s (28 atoms) and 4.4 min (42 atoms) on 16 vCPUs (AMD EPYC).", "r²SCAN single point, 4 runs (spin-polarised): from 29 s (14 atoms, 9×9×9 k-mesh) to 5.4 min (56 atoms, 36 k-points, cell with vacuum) on 16 vCPUs, summing to 11 min.", "r²SCAN single point, 2 runs (28 atoms, spin-polarised): 10 s (72 k-points, cell with vacuum) and 11 s (468 k-points) on one H100 GPU.", "r²SCAN relaxation in a fixed cell (28 atoms, 30 k-points, spin-polarised, cell with vacuum, 5 steps): 2.3 min on 16 vCPUs (AMD EPYC).", "r²SCAN relaxation in a fixed cell (56 atoms, 18 k-points, spin-polarised, cell with vacuum, 6 steps): 10 s on one H100 GPU.", "Together these used 6.9 vCPU-hours and 31 s of an H100.", "These runs were for 4 cuts of its faces together."]}}